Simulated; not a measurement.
{"formula": "ZrTiIr2As2", "space_group": "Pm", "property": "refractive index and optical absorption", "method": {"name": "r²SCAN by independent particles, moved to HSE06's gap, without excitons, local fields, phonons or spin–orbit coupling", "program": "dft", "known_error": "In our tests on 54 crystals with direct gaps over 1.2 eV, it missed the refractive index measured below the gap by 3% on average, while Abbe numbers were about a quarter too high, and absorption near the edge was often only half the measured."}, "notes": ["The onsets share the error of HSE06's gap. In our tests on nine compounds of Pd, Pt or Ir without moments, none an oxide, fluoride or chloride, HSE06 missed the measured gap by 0.3 eV on average, either way.", "The remaining notes are on the crystal's structure and ground state.", "With spin–orbit coupling a gap in r²SCAN is usually too narrow, so it needn't be nearer the real one than the gap without."], "caution": "Some of these results are doubtful; see the notes after them.", "values": {"refractive_index_at_long_wavelengths": 3.93, "electronic_permittivity": 15.4, "refractive_index_at_589_nm": 4.64, "refractive_index_at_589_nm_by_polarisation": {"along c": 4.62, "along b": 4.63, "perpendicular to the bc plane": 4.66}, "birefringence_at_long_wavelengths": 0.016, "birefringence_at_589_nm": 0.036, "abbe_number": null, "onset_of_direct_absorption_at_1_per_μm_eV": 1.35, "onset_above_band_gap_eV": 0.05, "onset_of_direct_absorption_at_10_per_μm_eV": 2.33, "direct_absorption_at_589_nm_per_μm": 7.2, "efficiency_of_an_ideal_solar_cell_0.5_μm_thick_by_direct_absorption_percent": 31.0}, "structure": {"cell": {"a": 8.51, "b": 4.253, "c": 12.754, "beta": 109.44}, "sites": [["Zr", "1a", 0, 0, 0], ["Zr", "1a", 0.2512, 0, 0.4964], ["Zr", "1a", 0.5031, 0, 0.9989], ["Zr", "1b", 0.1236, 0.5, 0.7458], ["Ti", "1a", 0.7466, 0, 0.4942], ["Ti", "1b", 0.3778, 0.5, 0.2491], ["Ti", "1b", 0.6262, 0.5, 0.7442], ["Ti", "1b", 0.8749, 0.5, 0.2503], ["Ir", "1a", 0.1877, 0, 0.8737], ["Ir", "1a", 0.4425, 0, 0.369], ["Ir", "1a", 0.6862, 0, 0.8655], ["Ir", "1a", 0.93, 0, 0.3709], ["Ir", "1b", 0.0662, 0.5, 0.1317], ["Ir", "1b", 0.3231, 0.5, 0.6247], ["Ir", "1b", 0.568, 0.5, 0.13], ["Ir", "1b", 0.8035, 0.5, 0.616], ["As", "1a", 0.126, 0, 0.2507], ["As", "1a", 0.3786, 0, 0.7472], ["As", "1a", 0.6268, 0, 0.249], ["As", "1a", 0.8699, 0, 0.7421], ["As", "1b", 0.2525, 0.5, 0.0027], ["As", "1b", 0.5012, 0.5, 0.4933], ["As", "1b", 0.7513, 0.5, 0.9978], ["As", "1b", 0.9954, 0.5, 0.495]], "relaxed_in": "r²SCAN", "starting_structure": "a calculated one from the Open Quantum Materials Database"}, "ground_state": {"method": "r²SCAN", "program": "dft", "energy_above_hull_meV_per_atom": 11, "magnetic_order": "none"}, "notes_on_the_results": {"notes": ["Every transition is moved up by 0.41 eV, which makes the least direct gap 1.30 eV, as in HSE06. That is also its band gap.", "The transition across r²SCAN's least direct gap, at Γ, is allowed: its Kane energy 2|p|²/m is 3.84 eV, as a mean over polarisations. That is summed over the 3 transitions within about 0.03 eV of the lowest.", "The polarisations' onsets lie close together: their spread, from where one reaches 1 per μm to where all do, is 0.01 eV.", "Up to 8 eV, the mean ε₂, smoothed by 0.1 eV, has peaks of 25 at 3.5 eV and 21 at 5.0 eV.", "Light of 589 nm lies above the direct gap, so the index there is the real part of a complex one, which we haven't tested and which can change fast with the wavelength. The mean index rises by 0.7882 from 656 to 486 nm, for an Abbe number of 4.6, which doesn't count, since the crystal absorbs at or near those wavelengths.", "Sunlight (AM1.5G) offers 35.8 mA/cm² above the band gap of 1.30 eV, of which a film 500 nm thick on a mirror, with no reflection at its front, absorbs 33.6. With only the radiative loss of a perfect absorber with that gap, a film's efficiency would be 31.0%.", "Spin–orbit coupling, which is left out, narrows the least direct gap by 0.15 eV, and may move the onsets by as much. The absorption at 589 nm could then be much stronger.", "The remaining notes are on the crystal's structure and ground state.", "The ground state's band edges weren't searched for again with spin–orbit coupling, so its gap with that may be too wide.", "At its size, the gap in r²SCAN is typically 20 to 40% too narrow, by our tests, and can be under half the real one."]}, "run_times": {"this_property": ["HSE06 single point with band energies (24 atoms, 50 k-points, bands at 4 k-points): 70 s on 32 vCPUs (AMD EPYC).", "r²SCAN single point with independent-particle optics (24 atoms, 80 k-points, 342 bands, k·p interpolation between the k-points): 2.4 min on 16 vCPUs (AMD EPYC).", "r²SCAN single point with independent-particle optics (24 atoms, 80 k-points, 1 k-point for the optics, 113 empty bands): 63 s on 16 vCPUs (AMD EPYC).", "Together these used 92 vCPU-minutes."]}}